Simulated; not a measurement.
{"formula": "CsRbGeOS2", "space_group": "C2/m", "property": "electric field gradients and quadrupole couplings", "method": {"name": "r²SCAN+rVV10", "program": "dft", "known_error": "In our tests on 74 crystals, 83 quadrupole couplings of various elements lay typically 10% from the measured ones, and within 25% four times in five, though small ones can be far off."}, "notes": ["The gradients are for atoms at rest. Vzz is the tensor's principal value of largest size. A coupling is the size of eQVzz/h, for the isotope's tabulated quadrupole moment Q (Stone, IAEA, INDC(NDS)-0833, 2021). A site's number counts its element's sites in the structure's order.", "The remaining notes are on the crystal's structure and ground state.", "The gap in r²SCAN+rVV10 is typically 20 to 30% too narrow, by our tests."], "caution": "Some of these results are doubtful; see the notes after them.", "structure": {"cell": {"a": 13.896, "b": 6.836, "c": 9.489, "beta": 128.85}, "sites": [["Cs", "4i", 0.0624, 0, 0.3049], ["Rb", "4i", 0.3112, 0, 0.2024], ["Ge", "4i", 0.3925, 0, 0.833], ["O", "4g", 0, 0.3135, 0], ["S", "4i", 0.2182, 0, 0.7828], ["S", "4i", 0.3893, 0, 0.6033]], "relaxed_in": "r²SCAN+rVV10", "starting_structure": "a calculated one from the Open Quantum Materials Database"}, "values": {"sites": {"Cs": {"Vzz_1e21_V_per_m2": 8.16, "asymmetry": 0.84, "isotope": "133Cs", "quadrupole_coupling_size_MHz": 0.677, "highest_NQR_line_MHz": 0.134}, "Rb": {"Vzz_1e21_V_per_m2": 3.81, "asymmetry": 0.27, "Vzz_axis": "towards a neighbouring S", "isotope": "87Rb", "quadrupole_coupling_size_MHz": 12.3, "highest_NQR_line_MHz": 6.23}, "Ge": {"Vzz_1e21_V_per_m2": 9.9, "asymmetry": 0.43, "isotope": "73Ge", "quadrupole_coupling_size_MHz": 46.9, "highest_NQR_line_MHz": 7.7}, "O": {"Vzz_1e21_V_per_m2": -9.3, "asymmetry": 0.91, "isotope": "17O", "quadrupole_coupling_size_MHz": 5.75, "highest_NQR_line_MHz": 1.54}, "S1": {"Vzz_1e21_V_per_m2": 15.5, "asymmetry": 0.22, "isotope": "33S", "quadrupole_coupling_size_MHz": 26.0, "highest_NQR_line_MHz": 13.1}, "S2": {"Vzz_1e21_V_per_m2": 16.0, "asymmetry": 0.08, "isotope": "33S", "quadrupole_coupling_size_MHz": 26.9, "highest_NQR_line_MHz": 13.5}}}, "ground_state": {"method": "r²SCAN+rVV10", "program": "dft", "energy_above_hull_meV_per_atom": 13, "magnetic_order": "none"}, "notes_on_the_results": {"notes": ["Where the asymmetry is near 1, Vzz's sign and axis say little."]}, "run_times": {"this_property": ["r²SCAN+rVV10 single point with electric field gradients (12 atoms, 120 k-points): 18 s on 16 vCPUs (Intel Xeon)."]}}